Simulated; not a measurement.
{"material": "NiSb on GaN(0001)", "family": "contacts to nitride semiconductors", "design": {"semiconductor": "GaN", "face": "(0001)", "contact": "NiSb"}, "name": "NiSb on GaN(0001)", "semiconductor": "GaN", "semiconductor_face": "(0001)", "contact": "NiSb", "contact_structure": "NiAs type", "contact_space_group": "P6_3/mmc", "spin": "none, so any magnetic order is left out", "terminating_element": null, "segregated_element": null, "method": "Periodic cells of alternating semiconductor and contact, each with two interfaces and its own orientation of the contact, which takes the strain. The learned potential PET-MAD chose each cell's endings and arrangement. Our DFT code then relaxed all but the semiconductor's middle in r²SCAN (PAW, 480 eV). A barrier joins r²SCAN's Fermi level to the bulk's HSE06 band edges through the electrostatic potential in that middle, with spin–orbit coupling in the valence edge. It is the named face's, and the interface energy is the mean of that face's and the opposite one's. The interface energy is against the bulk semiconductor and the strained contact, whose strain energy is the learned potential's, at the chemical potentials given, which are in the middle of any range that is left free, and against the pure element for any added atoms. That with no reservoir has each cell at the potentials that favour it least, of those that the two crystals allow. A relaxation has settled once its forces are under 0.12 eV/Å and the next step promises under 0.03 eV, or once they are under 0.35 eV/Å and two steps have gained under 0.03 eV.", "check_against_measurements": {"summary": "This method failed its comparison with measurements on such contacts. Against published electron barriers of 13 contacts on GaN and AlN, it was 1.16 eV off (root mean square), though studies of n-type and p-type layers differ by more than that among themselves. Within one study, the difference between two contacts was 1.00 eV off, which is worse than the 0.42 eV of predicting none. AlGaN₂, BN, most compounds and interface energies are unchecked. That comparison came before the search was made to favour stoichiometric faces, and a rerun of most of its cases was still worse than predicting none. The calculated gaps of GaN and AlN are 3.15 and 5.61 eV, against a measured 3.43 (Liu et al., MRS Proceedings) and 6.02 (Physical Review B 82, 075208, 2010). So these values are this method's, and aren't known to be a real contact's.", "properties": {}}, "notes": ["with one cell, the barrier is that of the arrangement found, and another search could give a different one", "on this polar face the barrier is rough, as the potential's slope in the semiconductor's middle is followed in a straight line to the face", "every interface is clean and at 0 K; the search lets the outer 3 to 4 Å of each crystal mix, which for a reactive metal can take up most or all of the contact, as that may be only 11 Å thick", "the search is short and can miss the lowest arrangement, and the barriers have no image lowering or band bending", "the k-mesh is shifted to leave out the zone's centre, so states at a band's very edge aren't sampled; a negative barrier means that the Fermi level lies in the band, and its size is rough", "VASP supplied the band edges' small steps from the k-mesh to the true extrema, and the spin–orbit shift", "in choosing the cells, any more or less N than a stoichiometric face has was priced at whichever end of the semiconductor's range of chemical potentials favours it least", "the search could add or remove outer atoms, so the element that meets the contact needn't be the one that usually ends this face"], "electron_barrier_eV": 1.07, "hole_barrier_eV": 2.09, "hse06_band_gap_eV": 3.15, "interface_energy_J_per_m2": 1.52, "interface_energy_with_no_reservoir_J_per_m2": 1.6, "values_are": "means over the cells", "cells_without_a_result": 0, "barrier_standard_error_eV": 0.27, "barrier_standard_error_is": "from the 0.27 eV by which such a contact's cells usually scatter", "chemical_potentials_against_the_elements_eV": {"Ga": -0.65, "N": -0.65, "Ni": -0.25, "Sb": -0.25}, "cells": [{"contact_face": "(10-11)", "contact_strains_percent": [0.2, -3.0], "area_angstrom2": 70.4, "formula": "Ga72N72Ni27Sb30", "electron_barrier_eV": 1.07, "hole_barrier_eV": 2.09, "interface_energy_J_per_m2": 1.52, "rough_electron_barrier_at_the_opposite_face_eV": 1.17, "k_mesh": [4, 2, 1], "largest_force_eV_per_angstrom": 0.097, "relaxation_settled": true, "thickest_mixed_layer_angstrom": 0.0, "contact_atoms": 57, "contact_atoms_over_3.6_angstrom_from_the_semiconductors": 39, "structure_from_the_learned_potential": {"lattice_angstrom": [[-6.377, 0.0, 0.0], [3.188, -11.045, 0.0], [-0.533, 2.412, 37.693]], "species": ["Sb", "Ni", "Ni", "Ni", "Sb", "Sb", "Ni", "Ni", "Ni", "Ni", "Sb", "Sb", "Sb", "Sb", "Ni", "Sb", "Sb", "Ni", "N", "N", "N", "N", "N", "N", "N", "N", "Ga", "Ga", "Ga", "Ga", "Ga", "Ga", "Ga", "Ga", "N", "N", "N", "N", "N", "N", "N", "N", "Ga", "Ga", "Ga", "Ga", "Ga", "Ga", "Ga", "Ga", "N", "N", "N", "N", "N", "N", "N", "N", "Ga", "Ga", "Ga", "Ga", "Ga", "Ga", "Ga", "Ga", "N", "N", "N", "N", "N", "N", "N", "N", "Ga", "Ga", "Ga", "Ga", "Ga", "Ga", "Ga", "Ga", "N", "N", "N", "N", "N", "N", "N", "N", "Ga", "Ga", "Ga", "Ga", "Ga", "Ga", "Ga", "Ga", "N", "N", "N", "N", "N", "N", "N", "N", "Ga", "Ga", "Ga", "Ga", "Ga", "Ga", "Ga", "Ga", "N", "N", "N", "N", "N", "N", "N", "N", "Ga", "Ga", "Ga", "Ga", "Ga", "Ga", "Ga", "Ga", "N", "N", "N", "N", "N", "N", "N", "N", "Ga", "Ga", "Ga", "Ga", "Ga", "Ga", "Ga", "Ga", "N", "N", "N", "N", "N", "N", "N", "N", "Ga", "Ga", "Ga", "Ga", "Ga", "Ga", "Ga", "Ga", "Sb", "Sb", "Sb", "Sb", "Ni", "Sb", "Sb", "Ni", "Ni", "Ni", "Ni", "Ni", "Sb", "Sb", "Ni", "Ni", "Ni", "Sb", "Sb", "Sb", "Sb", "Ni", "Ni", "Ni", "Sb", "Sb", "Sb", "Ni", "Ni", "Ni", "Sb", "Sb", "Sb", "Ni", "Ni", "Ni", "Sb", "Sb", "Sb"], "cartesian_positions_angstrom": [[0.783, -4.177, -15.753], [-0.309, -6.526, -15.855], [-1.396, -2.838, -15.854], [0.685, -10.236, -15.795], [-0.329, -0.484, -15.386], [1.755, -7.923, -15.327], [-2.273, -7.073, -14.25], [-1.249, -10.891, -14.221], [-3.267, -3.452, -14.22], [0.777, -4.142, -13.363], [0.745, -10.384, -12.859], [-0.146, -6.335, -12.925], [-1.26, -2.698, -12.915], [-3.547, -5.542, -12.792], [1.765, -8.036, -12.68], [-2.199, -8.992, -12.73], [-4.631, -2.007, -12.751], [-0.136, -0.301, -12.702], [-1.55, -2.773, -10.737], [1.614, -8.253, -10.686], [-1.654, -8.375, -10.698], [-3.228, -5.499, -10.688], [0.011, -0.022, -10.686], [-4.715, -2.671, -10.677], [-0.048, -5.604, -10.69], [0.083, -10.988, -10.72], [-1.642, -6.493, -10.071], [0.019, -9.169, -10.05], [0.042, -3.716, -10.123], [-3.146, -3.648, -10.07], [-1.56, -0.923, -10.053], [1.554, -6.464, -10.008], [-3.261, -9.251, -9.98], [-4.742, -0.816, -10.016], [-1.617, -6.458, -8.123], [-3.17, -3.681, -8.129], [0.02, -3.685, -8.156], [-0.004, -9.19, -8.099], [-1.587, -0.928, -8.102], [1.59, -6.437, -8.078], [-3.204, -9.213, -8.056], [-4.762, -0.9, -8.084], [-0.016, -5.518, -7.473], [0.02, -11.034, -7.446], [-1.602, -8.288, -7.445], [-3.192, -5.517, -7.456], [-1.573, -2.767, -7.471], [-4.77, -2.758, -7.479], [1.584, -8.277, -7.43], [0.003, -0.01, -7.434], [-1.595, -8.283, -5.504], [-3.189, -5.519, -5.514], [-4.778, -2.764, -5.528], [1.591, -8.281, -5.494], [-0.007, -5.52, -5.522], [-1.588, -2.764, -5.523], [0.007, -11.043, -5.504], [0.003, -0.004, -5.497], [-3.189, -9.204, -4.861], [1.591, -6.436, -4.866], [0.005, -3.681, -4.869], [-0.001, -9.203, -4.858], [-1.596, -6.44, -4.864], [-3.184, -3.679, -4.869], [-4.776, -0.924, -4.866], [-1.59, -0.925, -4.862], [-3.188, -9.204, -2.917], [1.594, -6.443, -2.917], [0.0, -3.682, -2.917], [0.0, -9.204, -2.917], [-1.594, -6.443, -2.917], [-3.188, -3.682, -2.917], [-4.783, -0.92, -2.917], [-1.594, -0.92, -2.917], [-1.594, -8.284, -2.277], [-3.188, -5.522, -2.277], [-4.783, -2.761, -2.277], [1.594, -8.284, -2.277], [0.0, -5.522, -2.277], [-1.594, -2.761, -2.277], [0.0, -11.045, -2.277], [0.0, 0.0, -2.277], [-1.594, -8.284, -0.32], [-3.188, -5.522, -0.32], [-4.783, -2.761, -0.32], [1.594, -8.284, -0.32], [0.0, -5.522, -0.32], [-1.594, -2.761, -0.32], [0.0, -11.045, -0.32], [0.0, 0.0, -0.32], [-3.188, -9.204, 0.32], [1.594, -6.443, 0.32], [0.0, -3.682, 0.32], [0.0, -9.204, 0.32], [-1.594, -6.443, 0.32], [-3.188, -3.682, 0.32], [-4.783, -0.92, 0.32], [-1.594, -0.92, 0.32], [-3.188, -9.204, 2.277], [1.594, -6.443, 2.277], [0.0, -3.682, 2.277], [0.0, -9.204, 2.277], [-1.594, -6.443, 2.277], [-3.188, -3.682, 2.277], [-4.783, -0.92, 2.277], [-1.594, -0.92, 2.277], [-1.594, -8.284, 2.917], [-3.188, -5.522, 2.917], [-4.783, -2.761, 2.917], [1.594, -8.284, 2.917], [0.0, -5.522, 2.917], [-1.594, -2.761, 2.917], [0.0, -11.045, 2.917], [0.0, 0.0, 2.917], [-1.596, -8.282, 4.882], [-3.19, -5.521, 4.881], [-4.782, -2.764, 4.876], [1.59, -8.284, 4.878], [-0.002, -5.525, 4.876], [-1.595, -2.764, 4.875], [-0.003, -11.048, 4.877], [-0.0, -0.001, 4.874], [-3.192, -9.206, 5.496], [1.593, -6.441, 5.501], [-0.0, -3.684, 5.499], [-0.001, -9.208, 5.502], [-1.595, -6.438, 5.508], [-3.187, -3.679, 5.512], [-4.786, -0.925, 5.502], [-1.594, -0.923, 5.496], [0.0, -3.689, 7.455], [-1.59, -0.922, 7.453], [-3.198, -9.205, 7.462], [1.591, -6.442, 7.468], [-4.794, -0.93, 7.467], [-1.597, -6.433, 7.482], [-3.184, -3.676, 7.484], [-0.004, -9.214, 7.475], [-1.604, -8.283, 8.056], [-3.202, -5.516, 8.092], [-3.188, -0.028, 8.073], [1.589, -8.279, 8.079], [-4.798, -2.772, 8.092], [3.18, -11.046, 8.086], [0.008, -5.511, 8.104], [-1.573, -2.753, 8.097], [-1.555, -2.731, 10.044], [-1.616, -8.273, 10.034], [-3.203, -0.046, 10.037], [0.008, -5.52, 10.071], [-4.813, -2.788, 10.062], [-3.224, -5.508, 10.089], [3.184, -11.029, 10.057], [1.575, -8.286, 10.063], [-0.037, -9.228, 10.592], [-3.18, -3.632, 10.627], [-1.612, -6.43, 10.619], [-4.81, -0.946, 10.668], [1.562, -6.462, 10.772], [-3.193, -9.198, 10.678], [-1.586, -0.884, 10.801], [-0.016, -3.694, 10.848], [-2.471, -2.666, 13.094], [-0.19, -9.857, 13.162], [-1.268, -6.232, 13.199], [-5.584, -1.534, 13.286], [-0.25, -3.841, 13.33], [-3.493, -9.076, 13.381], [-4.57, -5.249, 13.485], [-1.419, -0.385, 13.327], [0.872, -7.538, 13.428], [-3.498, -0.922, 14.705], [-1.356, -8.287, 14.734], [-2.392, -4.615, 14.77], [-0.193, -3.89, 15.925], [-1.284, -0.228, 15.907], [-5.495, -1.547, 16.079], [-4.429, -5.25, 16.177], [-3.37, -8.92, 16.167], [0.852, -7.578, 15.957], [-3.336, -2.889, 16.41], [-2.279, -6.59, 16.447], [-1.225, -10.262, 16.43], [-0.086, -5.876, 17.602], [0.981, -9.556, 17.596], [-1.124, -2.185, 17.6], [-4.261, -5.201, 18.794], [-3.218, -8.831, 18.801], [-5.315, -1.488, 18.741], [-2.115, -6.522, 19.072], [-1.052, -10.193, 19.032], [-3.174, -2.834, 19.026], [-1.007, -4.176, 19.278], [0.062, -7.846, 19.31], [-2.071, -0.48, 19.27], [-4.151, -7.135, 20.579], [-3.081, -10.775, 20.469], [-5.161, -3.533, 20.476], [-1.949, -6.436, 21.706], [-0.884, -10.134, 21.662], [-2.977, -2.767, 21.65]]}, "structure_relaxed_in_r2scan": {"lattice_angstrom": [[-6.377, 0.0, 0.0], [3.188, -11.045, 0.0], [-0.543, 2.374, 37.791]], "species": ["Sb", "Ni", "Ni", "Ni", "Sb", "Sb", "Ni", "Ni", "Ni", "Ni", "Sb", "Sb", "Sb", "Sb", "Ni", "Sb", "Sb", "Ni", "N", "N", "N", "N", "N", "N", "N", "N", "Ga", "Ga", "Ga", "Ga", "Ga", "Ga", "Ga", "Ga", "N", "N", "N", "N", "N", "N", "N", "N", "Ga", "Ga", "Ga", "Ga", "Ga", "Ga", "Ga", "Ga", "N", "N", "N", "N", "N", "N", "N", "N", "Ga", "Ga", "Ga", "Ga", "Ga", "Ga", "Ga", "Ga", "N", "N", "N", "N", "N", "N", "N", "N", "Ga", "Ga", "Ga", "Ga", "Ga", "Ga", "Ga", "Ga", "N", "N", "N", "N", "N", "N", "N", "N", "Ga", "Ga", "Ga", "Ga", "Ga", "Ga", "Ga", "Ga", "N", "N", "N", "N", "N", "N", "N", "N", "Ga", "Ga", "Ga", "Ga", "Ga", "Ga", "Ga", "Ga", "N", "N", "N", "N", "N", "N", "N", "N", "Ga", "Ga", "Ga", "Ga", "Ga", "Ga", "Ga", "Ga", "N", "N", "N", "N", "N", "N", "N", "N", "Ga", "Ga", "Ga", "Ga", "Ga", "Ga", "Ga", "Ga", "N", "N", "N", "N", "N", "N", "N", "N", "Ga", "Ga", "Ga", "Ga", "Ga", "Ga", "Ga", "Ga", "Sb", "Sb", "Sb", "Sb", "Ni", "Sb", "Sb", "Ni", "Ni", "Ni", "Ni", "Ni", "Sb", "Sb", "Ni", "Ni", "Ni", "Sb", "Sb", "Sb", "Sb", "Ni", "Ni", "Ni", "Sb", "Sb", "Sb", "Ni", "Ni", "Ni", "Sb", "Sb", "Sb", "Ni", "Ni", "Ni", "Sb", "Sb", "Sb"], "cartesian_positions_angstrom": [[0.798, -4.151, -15.784], [-0.295, -6.486, -15.856], [-1.383, -2.828, -15.85], [0.685, -10.251, -15.818], [-0.322, -0.481, -15.409], [1.737, -7.929, -15.345], [-2.307, -7.094, -14.295], [-1.283, -10.888, -14.277], [-3.301, -3.473, -14.252], [0.732, -4.136, -13.387], [0.753, -10.37, -12.932], [-0.164, -6.34, -12.97], [-1.285, -2.682, -12.931], [-3.55, -5.551, -12.804], [1.778, -8.032, -12.687], [-2.182, -9.002, -12.738], [-4.626, -2.012, -12.769], [-0.118, -0.277, -12.674], [-1.553, -2.768, -10.719], [1.611, -8.254, -10.669], [-1.659, -8.368, -10.691], [-3.237, -5.501, -10.691], [0.01, -0.012, -10.658], [-4.72, -2.672, -10.684], [-0.047, -5.596, -10.674], [0.068, -10.994, -10.701], [-1.643, -6.486, -10.083], [0.017, -9.175, -10.064], [0.037, -3.716, -10.144], [-3.152, -3.647, -10.083], [-1.57, -0.917, -10.065], [1.545, -6.465, -10.02], [-3.265, -9.242, -9.981], [-4.745, -0.819, -10.023], [-1.62, -6.458, -8.116], [-3.173, -3.683, -8.124], [0.02, -3.685, -8.151], [-0.006, -9.191, -8.09], [-1.588, -0.928, -8.091], [1.589, -6.44, -8.07], [-3.205, -9.214, -8.042], [-4.765, -0.906, -8.074], [-0.017, -5.519, -7.487], [0.018, -11.036, -7.455], [-1.602, -8.288, -7.451], [-3.194, -5.519, -7.464], [-1.575, -2.768, -7.484], [-4.772, -2.762, -7.486], [1.581, -8.278, -7.437], [0.002, -0.013, -7.442], [-1.596, -8.281, -5.498], [-3.19, -5.518, -5.508], [-4.779, -2.763, -5.521], [1.59, -8.279, -5.489], [-0.008, -5.519, -5.521], [-1.589, -2.764, -5.519], [0.006, -11.042, -5.499], [0.002, -0.003, -5.492], [-3.19, -9.204, -4.868], [1.588, -6.435, -4.874], [0.003, -3.681, -4.877], [-0.002, -9.202, -4.865], [-1.597, -6.439, -4.872], [-3.185, -3.678, -4.876], [-4.777, -0.923, -4.873], [-1.592, -0.925, -4.871], [-3.188, -9.204, -2.917], [1.594, -6.443, -2.917], [0.0, -3.682, -2.917], [0.0, -9.204, -2.917], [-1.594, -6.443, -2.917], [-3.188, -3.682, -2.917], [-4.783, -0.92, -2.917], [-1.594, -0.92, -2.917], [-1.594, -8.284, -2.277], [-3.188, -5.522, -2.277], [-4.783, -2.761, -2.277], [1.594, -8.284, -2.277], [0.0, -5.522, -2.277], [-1.594, -2.761, -2.277], [0.0, -11.045, -2.277], [0.0, 0.0, -2.277], [-1.594, -8.284, -0.32], [-3.188, -5.522, -0.32], [-4.783, -2.761, -0.32], [1.594, -8.284, -0.32], [0.0, -5.522, -0.32], [-1.594, -2.761, -0.32], [0.0, -11.045, -0.32], [0.0, 0.0, -0.32], [-3.188, -9.204, 0.32], [1.594, -6.443, 0.32], [0.0, -3.682, 0.32], [0.0, -9.204, 0.32], [-1.594, -6.443, 0.32], [-3.188, -3.682, 0.32], [-4.783, -0.92, 0.32], [-1.594, -0.92, 0.32], [-3.188, -9.204, 2.277], [1.594, -6.443, 2.277], [0.0, -3.682, 2.277], [0.0, -9.204, 2.277], [-1.594, -6.443, 2.277], [-3.188, -3.682, 2.277], [-4.783, -0.92, 2.277], [-1.594, -0.92, 2.277], [-1.594, -8.284, 2.917], [-3.188, -5.522, 2.917], [-4.783, -2.761, 2.917], [1.594, -8.284, 2.917], [0.0, -5.522, 2.917], [-1.594, -2.761, 2.917], [0.0, -11.045, 2.917], [0.0, 0.0, 2.917], [-1.597, -8.278, 4.874], [-3.19, -5.516, 4.872], [-4.783, -2.759, 4.868], [1.589, -8.28, 4.869], [-0.001, -5.521, 4.868], [-1.596, -2.758, 4.866], [-0.005, -11.042, 4.869], [-0.002, 0.005, 4.865], [-3.194, -9.202, 5.504], [1.593, -6.438, 5.509], [-0.002, -3.679, 5.504], [-0.002, -9.204, 5.511], [-1.596, -6.434, 5.512], [-3.188, -3.674, 5.517], [-4.789, -0.92, 5.51], [-1.595, -0.917, 5.502], [-0.003, -3.681, 7.445], [-1.595, -0.913, 7.445], [-3.201, -9.198, 7.455], [1.594, -6.436, 7.462], [-4.8, -0.924, 7.459], [-1.596, -6.428, 7.467], [-3.186, -3.667, 7.471], [-0.006, -9.209, 7.467], [-1.607, -8.278, 8.072], [-3.196, -5.506, 8.103], [-3.195, -0.024, 8.092], [1.586, -8.274, 8.098], [-4.801, -2.767, 8.107], [3.175, -11.039, 8.104], [0.006, -5.505, 8.109], [-1.575, -2.742, 8.11], [-1.559, -2.712, 10.041], [-1.621, -8.26, 10.023], [-3.215, -0.03, 10.037], [0.005, -5.504, 10.056], [-4.823, -2.778, 10.055], [-3.208, -5.488, 10.074], [3.17, -11.013, 10.054], [1.57, -8.268, 10.064], [-0.046, -9.213, 10.626], [-3.183, -3.606, 10.659], [-1.603, -6.42, 10.642], [-4.828, -0.936, 10.694], [1.571, -6.429, 10.757], [-3.197, -9.182, 10.709], [-1.6, -0.866, 10.83], [-0.03, -3.685, 10.859], [-2.458, -2.658, 13.125], [-0.214, -9.862, 13.188], [-1.282, -6.233, 13.234], [-5.549, -1.535, 13.324], [-0.239, -3.851, 13.344], [-3.478, -9.075, 13.392], [-4.546, -5.296, 13.438], [-1.402, -0.375, 13.359], [0.848, -7.573, 13.523], [-3.491, -0.927, 14.769], [-1.388, -8.298, 14.777], [-2.395, -4.61, 14.821], [-0.164, -3.888, 15.938], [-1.266, -0.231, 15.929], [-5.478, -1.543, 16.154], [-4.422, -5.26, 16.229], [-3.358, -8.928, 16.262], [0.864, -7.586, 16.0], [-3.327, -2.908, 16.468], [-2.271, -6.593, 16.493], [-1.207, -10.265, 16.478], [-0.077, -5.88, 17.64], [0.995, -9.579, 17.655], [-1.118, -2.21, 17.637], [-4.261, -5.217, 18.868], [-3.21, -8.831, 18.885], [-5.317, -1.502, 18.796], [-2.092, -6.52, 19.145], [-1.04, -10.215, 19.09], [-3.171, -2.854, 19.085], [-0.986, -4.183, 19.342], [0.076, -7.871, 19.381], [-2.065, -0.509, 19.345], [-4.144, -7.161, 20.665], [-3.079, -10.792, 20.523], [-5.153, -3.55, 20.549], [-1.951, -6.463, 21.789], [-0.898, -10.171, 21.721], [-2.981, -2.793, 21.731]]}}], "notes_on_the_results": {"notes": ["the search could add or remove atoms at the chemical potentials given, as if from a reservoir, and the interface energy includes what that gained; had the two crystals been their only source, with pure elements left over, the same cells would give 1.60 J/m², or less if those elements reacted in turn"]}, "run_times": ["structure search with the learned potential PET-MAD, 2 runs (100 to 201 atoms): 513 to 993 s each on 16 vCPUs (AMD EPYC, Intel Xeon).", "r²SCAN relaxation in our DFT code (201 atoms): 546 s on 16 vCPUs (Intel Xeon).", "r²SCAN single point in our DFT code (201 atoms): 1,236 s on 16 vCPUs (AMD EPYC)."]}